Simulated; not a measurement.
{"formula": "TlCuSnCl6", "space_group": "P-31c", "property": "electric field gradients and quadrupole couplings", "method": {"name": "r²SCAN+rVV10", "program": "dft", "known_error": "In our tests on 74 crystals, 83 quadrupole couplings of various elements lay typically 10% from the measured ones, and within 25% four times in five, though small ones can be far off."}, "notes": ["The gradients are for atoms at rest. Vzz is the tensor's principal value of largest size. A coupling is the size of eQVzz/h, for the isotope's tabulated quadrupole moment Q (Stone, IAEA, INDC(NDS)-0833, 2021).", "Spin–orbit coupling is left out, which can move the gradients at and beside Tl and Sn. In our tests it moved some heavy elements' by next to nothing, and Bi's in Bi₂Se₃ by over half.", "We haven't compared a gradient at Tl with measurement, so the known error doesn't cover it.", "The remaining notes are on the crystal's structure and ground state.", "r²SCAN binds monovalent Cu in halides too weakly against divalent Cu and the metal, by 0.3 to 0.5 eV for each Cu atom in our tests against measurement. So it makes the real CuCl, CuBr and CuI unstable, and halides with less Cu too stable.", "r²SCAN+rVV10 puts Cu's and Ag's filled d levels too high, so such a compound's gap is typically 1 to 2 eV too narrow, and can close."], "structure": {"cell": {"a": 6.452, "c": 13.853}, "sites": [["Tl", "2b", 0, 0, 0], ["Cu", "2c", "1/3", "2/3", 0.25], ["Sn", "2d", "2/3", "1/3", 0.25], ["Cl", "12i", 0.0051, 0.3707, 0.6483]], "relaxed_in": "r²SCAN+rVV10", "starting_structure": "a calculated one from the Alexandria database"}, "values": {"sites": {"Tl": {"Vzz_1e21_V_per_m2": -5.29, "asymmetry": 0.0}, "Cu": {"Vzz_1e21_V_per_m2": 1.54, "asymmetry": 0.0, "Vzz_axis": "along c", "isotope": "63Cu", "quadrupole_coupling_size_MHz": 8.19, "highest_NQR_line_MHz": 4.09}, "Sn": {"Vzz_1e21_V_per_m2": 0.27, "asymmetry": 0.0}, "Cl": {"Vzz_1e21_V_per_m2": 15.7, "asymmetry": 0.5, "isotope": "35Cl", "quadrupole_coupling_size_MHz": 31.0, "highest_NQR_line_MHz": 16.1}}}, "ground_state": {"method": "r²SCAN+rVV10", "program": "dft", "energy_above_hull_meV_per_atom": 63, "magnetic_order": "none"}, "notes_on_the_results": {"notes": ["By Löwdin's projections, Cu's d orbitals hold 9.86 electrons, and dxy + dx²−y² − (dxz + dyz)/2 − dz² is +0.03, with z along the axis of Vzz. These counts move charge from anions to cations, so they compare only between sites with like neighbours, and to about 0.03 electron. A positive imbalance makes Vzz more positive, but uneven p orbitals, which aren't counted, often outweigh it."]}, "run_times": {"this_property": ["r²SCAN+rVV10 single point with electric field gradients (18 atoms, 108 k-points): 37 s on 16 vCPUs (Intel Xeon).", "r²SCAN+rVV10 single point (18 atoms, 108 k-points): 8 s on 16 vCPUs (AMD EPYC).", "Together these used 12 vCPU-minutes."]}}